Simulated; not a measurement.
{"formula": "Hf2Ni3Al9", "space_group": "C2/c", "property": "orbital make-up of the electronic states", "method": {"name": "r²SCAN, with Löwdin's projections of the states", "program": "our DFT code", "known_error": "In our tests on 61 crystals, our DFT code and VASP agreed within 0.05 eV on a centre and 1 point on a share nine times in ten, but another choice of orbitals often changes a share by 10 to 60% of itself, and typically moves a centre by 0.1 eV, or by 0.3 for an early metal's d and 0.7 for a metal's p."}, "notes": ["Our DFT code projects the states on free atoms' orbitals, made orthogonal by Löwdin's method, and our own script averages over energy, so counts and shares are approximate.", "A shell's centre is the mean energy of the middle 80% of its filled states, over all its element's atoms, and its marks are the means around their 10% and 90% points. Its count includes its share of the bonds, so a formally empty shell has one too.", "Energies are from the Fermi level, and states are counted down to −12 eV, or −17 for Hf 5d and Al 3p. A shell may have gaps between its marks, so its centre is a mean and needn't be a level. Weight in a distant band can pull a mark far out, and the centre too.", "Densities of states are of both spins, and are converged to about 5%, except beside narrow peaks and in dips. Those at the Fermi level are averaged over about 0.1 eV, so beside a steep edge they take in its tail.", "The rest of the states lies in shells that aren't named, such as most elements' outer s, or in no orbital, as between the atoms. Most metals' empty p shells aren't projected on, so their neighbours' counts and shares take in part of that weight.", "These states are calculated without spin–orbit coupling, which would split Hf 5d."], "values": {"filled_shells": {"Hf 5d": {"electrons_per_atom": 3.4, "centre_eV": -2.71, "lower_mark_eV": -6.3, "upper_mark_eV": -0.3}, "Ni 3d": {"electrons_per_atom": 8.9, "centre_eV": -3.04, "lower_mark_eV": -4.3, "upper_mark_eV": -1.8}, "Al 3p": {"electrons_per_atom": 2.2, "centre_eV": -4.47, "lower_mark_eV": -8.7, "upper_mark_eV": -1.5}}, "states_at_the_fermi_level_per_eV_per_atom": 0.36, "mean_states_per_eV_per_atom_in_ranges_from_the_fermi_level": {"−1.5 to 0 eV": 0.27, "−0.3 to 0 eV": 0.39, "0 to 0.3 eV": 0.42, "0 to 1.5 eV": 0.48}, "shares_at_the_fermi_level_percent": {"Hf 5d": 38, "Al 3p": 30, "Ni 3d": 22, "the rest": 11}, "states_at_the_fermi_level_per_eV_per_atom_of_its_element": {"Hf 5d": 0.94, "Ni 3d": 0.36, "Al 3p": 0.16}}, "structure": {"cell": {"a": 12.754, "b": 7.238, "c": 9.921, "beta": 115.85}, "sites": [["Hf", "8f", 0.1744, 0.0825, 0.2479], ["Ni", "4c", 0.25, 0.25, 0], ["Ni", "8f", 0.0858, 0.2436, 0.5031], ["Al", "4e", 0, 0.348, 0.25], ["Al", "8f", 0.0583, 0.073, 0.9221], ["Al", "8f", 0.102, 0.4113, 0.0522], ["Al", "8f", 0.1087, 0.31, 0.7489], ["Al", "8f", 0.2281, 0.4132, 0.4314]], "relaxed_in": "r²SCAN", "starting_structure": "a calculated one from the Alexandria database"}, "ground_state": {"method": "r²SCAN", "program": "our DFT code", "energy_above_hull_meV_per_atom": 68, "magnetic_order": "none"}, "notes_on_the_results": {"notes": ["Within 1.5 eV of the Fermi level the density of states, per eV and atom and averaged over about 0.1 eV, is highest (0.54) at +1.25 eV. Within 1.5 eV of the Fermi level it is lowest (0.079) at −0.75 eV."]}, "run_times": {"this_property": ["Our DFT code, r²SCAN single point with density of states (28 atoms, 6×6×6 k-mesh, 11×11×11 k-mesh for the density of states): 4.7 min on 16 vCPUs (Intel Xeon)."]}}